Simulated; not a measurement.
{"formula": "W3Mo", "space_group": "Fm-3m", "property": "pair of antisites", "of": {"defect": "Mo and W on each other's sites", "charge": 0}, "method": {"name": "r²SCAN supercell, relaxed in a fixed cell", "program": "dft", "known_error": "It wasn't checked against measurement; in seven tests a larger cell changed it by up to 0.34 eV, and may change it by more where the two atoms aren't neighbours or leave their sites."}, "notes": ["Two nearby atoms of unlike elements, from among Mo and W, were exchanged in a supercell of 64 atoms that repeats every 11.0 Å, and all atoms were relaxed in the fixed cell.", "An element's sites are numbered in the order in which the structure lists them.", "The values leave out spin–orbit coupling."], "structure": {"cell": {"a": 6.329}, "sites": [["W", "4a", 0, 0, 0], ["W", "8c", 0.25, 0.25, 0.25], ["Mo", "4b", 0.5, 0.5, 0.5]], "relaxed_in": "r²SCAN", "starting_structure": "a calculated one from the Open Quantum Materials Database"}, "values": {"energy_to_exchange_two_nearby_atoms_eV": 0.01}, "ground_state": {"method": "r²SCAN", "program": "dft", "energy_above_hull_meV_per_atom": 2, "magnetic_order": "none"}, "notes_on_the_results": {"notes": ["The cheapest pair is Mo–W1 (3.16 Å), whose exchange takes 0.01 eV.", "The mean distance to the atoms that were nearest to each site goes from 2.74 to 2.74 Å with W on Mo's site (8 W) and from 2.74 to 2.74 Å with Mo on W1's site (8 W).", "A learned potential (PET-OMat) gave DFT its first guesses, and found no other low minimum by pushing the atoms around this pair, leaving aside any in which it goes back. Also relaxed: Mo–W2 (2.74 Å), 0.01 eV higher."]}, "run_times": {"this_property": ["The learned potential PET-OMat, relaxations of a supercell with an antisite pair (64 atoms, 2 defect positions): 13 s on 16 vCPUs (AMD EPYC).", "r²SCAN relaxation in a fixed cell, 2 runs (64 atoms, 3×3×3 k-mesh): 36 s (2 steps) and 43 s (4 steps) on 16 vCPUs (AMD EPYC).", "r²SCAN relaxation in a fixed cell (64 atoms, 3×3×3 k-mesh, 2 steps): 4 s on one H100 GPU.", "r²SCAN single point, 5 runs: from 3 s (4 atoms, 432 k-points) to 3.7 min (64 atoms, 3×3×3 k-mesh, spin-polarised) on 4 vCPUs, summing to 11 min.", "r²SCAN single point, 3 runs (64 atoms): from 71 s (3×3×3 k-mesh, spin-polarised) to 3.0 min (6×6×6 k-mesh) on 16 vCPUs, summing to 6.2 min.", "Together these used 2.8 vCPU-hours and 4 s of an H100.", "Its runs, timed or not, include those on the perfect crystal."]}}